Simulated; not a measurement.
{"series": "H beside P on the Si site of Si in a stack of HfO₂ on Si(001), by its depth at interface 1, the upper (001) face of Si under HfO₂", "what_changes": "its depth, and with it the local bonds and strain, which differ from site to site", "about": "These values are gathered from the members' own records, and the series may have further members that aren't given here. A pair of members is compared in the methods that have both. The methods disagree on it if two put it in opposite orders, each by more than any stated margin, and it's otherwise too close to tell if one is within that margin. Signs are counted likewise. A percentage is null where the mean size is within the margin. Agreement between methods doesn't show that they're right.", "quantities": [{"quantity": "the binding energy against the free atoms or radicals, in eV, with the Fermi level at mid-gap in Si", "methods_and_checks": ["Plane-wave PAW DFT, with waves that fade out about a cutoff of 510 eV and end at 561, the one k-point (¼, ¼, ¼) and 0.01 eV of Gaussian smearing. The meta-GGA r²SCAN and the screened hybrid HSE06 each relaxed all the atoms, at a fixed lattice. The learned potential PET-MAD proposed the forms. Each defect is in its lowest held charge, and a group such as OH is whole unless a note says otherwise. A layer's band edges are calculated apart, in the same functional on a k-mesh, and lined up by the potential at its inner atoms. They are the bulk material's, and lack a thin layer's confinement, though a monolayer's are those of the lone sheet. A crystal's have r²SCAN's shift from spin–orbit coupling, which nothing else has, and a glass's lie in the tails of its bands. Against 10 measured activation energies of H₂'s reaction with dangling bonds and of the H's loss, with zero-point terms, HSE06 was 0.35 eV off on average (16% of their size). That missed our marks, but beat predicting no change between like cases. The others' mean misses were: HISS 0.36 eV (17%), r²SCAN 0.39 eV (18%). At the Si and Ge of a channel, its barriers counted from H₂ in the gas were on average 0.33 eV too low (21%), and its energies to free an H atom 0.48 eV too high (18%). Some of the measured barriers count from H₂ dissolved in the oxide, which could move that first error by 0.1 eV (6%) either way. Those are all in Si, SiGe, SiC or SiO₂, and no other material's, passivant's or step's energy was checked. r²SCAN's anharmonic X–H stretches were on average 2.6% from 12 measured ones, some of them on free surfaces. That failed our check, as it did no better between like cases than predicting no change. Against 10 measured levels of dangling bonds at Si and SiC under SiO₂, HSE06 was 0.58 eV off on average (28% of the gap). That failed our check, as it did no better between like cases than predicting no change. On Si its +1/0 levels were on average 0.31 eV too low (28%), and its 0/−1 levels 0.13 eV too high (12%). On SiC those of a C adatom over a second-layer C, which may not be the measured centre, were 2.01 eV too high (62%). Against 46 measured levels of main-group defects in bulk crystals, placed in the middle of such stacks' channels, HSE06 gave a value for 43, and was 0.13 eV off on average (7% of the gap). That missed our marks, but beat predicting no change between like cases. Against 24 measured levels of transition metals placed likewise, HSE06 was 0.18 eV off on average (13% of the gap). That passed our check. Against 9 measured levels in insulators, which are less surely assigned, HSE06 gave a value for 7, and was 0.54 eV off on average (8% of the insulator's calculated gap), mostly too low. That missed our marks, but beat predicting no change between like cases. Against 36 measured valence offsets at insulators, HSE06 was 0.73 eV off on average (36% of their size), mostly too low. That missed our marks, but beat predicting no change between like cases. HSE06's isotropic hyperfine couplings were a median of 22% from 9 measured ones. That missed our marks, but beat predicting no change between like cases. For HfO₂ on Si(001), the HSE06 barrier for holes from Si into amorphous HfO₂, as a mean over its interfaces, is 0.20 eV (8%) under the median of 6 laboratories' measurements, which span 0.6 eV. For HfO₂ on Si(001), the HSE06 barrier for electrons from the valence edge of Si into amorphous HfO₂, as a mean over its interfaces, is 0.07 eV (2%) under one laboratory's measurement. "], "members": [{"member": "at a depth of 0.4 Å (Si98, which was bonded to two O and two Si)", "note": "At mid-gap HSE06 has the charge +1 when bare, and 0 with the passivant. In HSE06's charge +2, +1, −1 and −2 the passivant isn't bonded to P238, as it is in the rest. A level between the two sorts moves the passivant, which may have a barrier. Bare: In HSE06 these atoms have left their sites in the clean stack, by up to 2.2 Å: in charge +1, O105 and O114; in charge −2 and −3, O109. The energies and levels of such a charge include that rearrangement. Bare: In HSE06's charge −2 and −3 the stack has rebonded well beyond the defect, and an atom over 5 Å away has moved by over 1 Å. Its energy and levels include that rearrangement. With the passivant: In HSE06 these atoms have left their sites in the clean stack, by up to 2.2 Å: in charge +2 and +1, O105 and O114; in charge −1, P238; in charge −2, O109. The energies and levels of such a charge include that rearrangement. With the passivant: In charge +2, +1 and −1 the atoms ended in different forms in HSE06 and r²SCAN, so part of their difference is one of structure. With the passivant: In HSE06's charge −2 the stack has rebonded well beyond the defect, and an atom over 5 Å away has moved by over 1 Å. Its energy and levels include that rearrangement. With the passivant: In HSE06's charge +1 the unpaired carrier is diffuse, with 46% of its spin near the defect and at most 14% on any atom, and the level +2/+1 lies near or past a band edge. So that may be a shallow state which this small cell confines, and whose depth it can't give.", "HSE06": 1.79, "HISS": 1.67, "r²SCAN": 2.16}, {"member": "at a depth of 3.1 Å (Si85, which was bonded to four Si)", "note": "At mid-gap HSE06 has the charge +1 when bare, and +2 with the passivant. Bare: In HSE06's charge 0 the unpaired carrier is diffuse, with 42% of its spin near the defect and at most 6% on any atom, and the level +1/0 lies near or past a band edge. So that may be a shallow state which this small cell confines, and whose depth it can't give.", "HSE06": 2.75, "HISS": 2.84, "r²SCAN": 2.69}, {"member": "at a depth of 8.5 Å (Si52, which was bonded to four Si)", "note": "At mid-gap HSE06 has the charge +1 when bare, and 0 with the passivant. In HSE06's charge +2 and 0 the passivant isn't bonded to P238, as it is in the rest. A level between the two sorts moves the passivant, which may have a barrier.", "HSE06": 1.07, "HISS": 0.87, "r²SCAN": 1.2}], "agreement": {"margin": 0.05, "all methods": {"on_each_member's_sign": {"agree": 3, "disagree": 0}, "on_each_pair's_order": {"agree": 3, "disagree": 0}}, "HISS against HSE06": {"on_each_member's_sign": {"agree": 3, "disagree": 0}, "on_each_pair's_order": {"agree": 3, "disagree": 0}, "mean_difference": -0.0767, "mean_absolute_difference_as_percent_of_the_mean_size": 7.3, "mean_absolute_difference_in_changes_between_members_as_percent_of_their_mean_size": 17.3}, "r²SCAN against HSE06": {"on_each_member's_sign": {"agree": 3, "disagree": 0}, "on_each_pair's_order": {"agree": 3, "disagree": 0}, "mean_difference": 0.147, "mean_absolute_difference_as_percent_of_the_mean_size": 10.0, "mean_absolute_difference_in_changes_between_members_as_percent_of_their_mean_size": 25.6}}}, {"quantity": "the energy that passivation takes up, in eV, with atoms exchanged with their elements and the Fermi level at mid-gap in Si", "methods_and_checks": ["Plane-wave PAW DFT, with waves that fade out about a cutoff of 510 eV and end at 561, the one k-point (¼, ¼, ¼) and 0.01 eV of Gaussian smearing. The meta-GGA r²SCAN and the screened hybrid HSE06 each relaxed all the atoms, at a fixed lattice. The learned potential PET-MAD proposed the forms. Each defect is in its lowest held charge, and a group such as OH is whole unless a note says otherwise. A layer's band edges are calculated apart, in the same functional on a k-mesh, and lined up by the potential at its inner atoms. They are the bulk material's, and lack a thin layer's confinement, though a monolayer's are those of the lone sheet. A crystal's have r²SCAN's shift from spin–orbit coupling, which nothing else has, and a glass's lie in the tails of its bands. Against 10 measured activation energies of H₂'s reaction with dangling bonds and of the H's loss, with zero-point terms, HSE06 was 0.35 eV off on average (16% of their size). That missed our marks, but beat predicting no change between like cases. The others' mean misses were: HISS 0.36 eV (17%), r²SCAN 0.39 eV (18%). At the Si and Ge of a channel, its barriers counted from H₂ in the gas were on average 0.33 eV too low (21%), and its energies to free an H atom 0.48 eV too high (18%). Some of the measured barriers count from H₂ dissolved in the oxide, which could move that first error by 0.1 eV (6%) either way. Those are all in Si, SiGe, SiC or SiO₂, and no other material's, passivant's or step's energy was checked. r²SCAN's anharmonic X–H stretches were on average 2.6% from 12 measured ones, some of them on free surfaces. That failed our check, as it did no better between like cases than predicting no change. Against 10 measured levels of dangling bonds at Si and SiC under SiO₂, HSE06 was 0.58 eV off on average (28% of the gap). That failed our check, as it did no better between like cases than predicting no change. On Si its +1/0 levels were on average 0.31 eV too low (28%), and its 0/−1 levels 0.13 eV too high (12%). On SiC those of a C adatom over a second-layer C, which may not be the measured centre, were 2.01 eV too high (62%). Against 46 measured levels of main-group defects in bulk crystals, placed in the middle of such stacks' channels, HSE06 gave a value for 43, and was 0.13 eV off on average (7% of the gap). That missed our marks, but beat predicting no change between like cases. Against 24 measured levels of transition metals placed likewise, HSE06 was 0.18 eV off on average (13% of the gap). That passed our check. Against 9 measured levels in insulators, which are less surely assigned, HSE06 gave a value for 7, and was 0.54 eV off on average (8% of the insulator's calculated gap), mostly too low. That missed our marks, but beat predicting no change between like cases. Against 36 measured valence offsets at insulators, HSE06 was 0.73 eV off on average (36% of their size), mostly too low. That missed our marks, but beat predicting no change between like cases. HSE06's isotropic hyperfine couplings were a median of 22% from 9 measured ones. That missed our marks, but beat predicting no change between like cases. For HfO₂ on Si(001), the HSE06 barrier for holes from Si into amorphous HfO₂, as a mean over its interfaces, is 0.20 eV (8%) under the median of 6 laboratories' measurements, which span 0.6 eV. For HfO₂ on Si(001), the HSE06 barrier for electrons from the valence edge of Si into amorphous HfO₂, as a mean over its interfaces, is 0.07 eV (2%) under one laboratory's measurement. "], "members": [{"member": "at a depth of 0.4 Å (Si98, which was bonded to two O and two Si)", "note": "At mid-gap HSE06 has the charge +1 when bare, and 0 with the passivant. In HSE06's charge +2, +1, −1 and −2 the passivant isn't bonded to P238, as it is in the rest. A level between the two sorts moves the passivant, which may have a barrier. Bare: In HSE06 these atoms have left their sites in the clean stack, by up to 2.2 Å: in charge +1, O105 and O114; in charge −2 and −3, O109. The energies and levels of such a charge include that rearrangement. Bare: In HSE06's charge −2 and −3 the stack has rebonded well beyond the defect, and an atom over 5 Å away has moved by over 1 Å. Its energy and levels include that rearrangement. With the passivant: In HSE06 these atoms have left their sites in the clean stack, by up to 2.2 Å: in charge +2 and +1, O105 and O114; in charge −1, P238; in charge −2, O109. The energies and levels of such a charge include that rearrangement. With the passivant: In charge +2, +1 and −1 the atoms ended in different forms in HSE06 and r²SCAN, so part of their difference is one of structure. With the passivant: In HSE06's charge −2 the stack has rebonded well beyond the defect, and an atom over 5 Å away has moved by over 1 Å. Its energy and levels include that rearrangement. With the passivant: In HSE06's charge +1 the unpaired carrier is diffuse, with 46% of its spin near the defect and at most 14% on any atom, and the level +2/+1 lies near or past a band edge. So that may be a shallow state which this small cell confines, and whose depth it can't give.", "HISS": 0.6, "r²SCAN": 0.18}, {"member": "at a depth of 3.1 Å (Si85, which was bonded to four Si)", "note": "At mid-gap HSE06 has the charge +1 when bare, and +2 with the passivant. Bare: In HSE06's charge 0 the unpaired carrier is diffuse, with 42% of its spin near the defect and at most 6% on any atom, and the level +1/0 lies near or past a band edge. So that may be a shallow state which this small cell confines, and whose depth it can't give."}, {"member": "at a depth of 8.5 Å (Si52, which was bonded to four Si)", "note": "At mid-gap HSE06 has the charge +1 when bare, and 0 with the passivant. In HSE06's charge +2 and 0 the passivant isn't bonded to P238, as it is in the rest. A level between the two sorts moves the passivant, which may have a barrier.", "HSE06": 1.19, "HISS": 1.39, "r²SCAN": 1.13}]}, {"quantity": "the level +2/+1 with the passivant, in eV over the valence edge of Si", "methods_and_checks": ["Plane-wave PAW DFT, with waves that fade out about a cutoff of 510 eV and end at 561, the one k-point (¼, ¼, ¼) and 0.01 eV of Gaussian smearing. The meta-GGA r²SCAN and the screened hybrid HSE06 each relaxed all the atoms, at a fixed lattice. The learned potential PET-MAD proposed the forms. Each defect is in its lowest held charge, and a group such as OH is whole unless a note says otherwise. A layer's band edges are calculated apart, in the same functional on a k-mesh, and lined up by the potential at its inner atoms. They are the bulk material's, and lack a thin layer's confinement, though a monolayer's are those of the lone sheet. A crystal's have r²SCAN's shift from spin–orbit coupling, which nothing else has, and a glass's lie in the tails of its bands. Against 10 measured activation energies of H₂'s reaction with dangling bonds and of the H's loss, with zero-point terms, HSE06 was 0.35 eV off on average (16% of their size). That missed our marks, but beat predicting no change between like cases. The others' mean misses were: HISS 0.36 eV (17%), r²SCAN 0.39 eV (18%). At the Si and Ge of a channel, its barriers counted from H₂ in the gas were on average 0.33 eV too low (21%), and its energies to free an H atom 0.48 eV too high (18%). Some of the measured barriers count from H₂ dissolved in the oxide, which could move that first error by 0.1 eV (6%) either way. Those are all in Si, SiGe, SiC or SiO₂, and no other material's, passivant's or step's energy was checked. r²SCAN's anharmonic X–H stretches were on average 2.6% from 12 measured ones, some of them on free surfaces. That failed our check, as it did no better between like cases than predicting no change. Against 10 measured levels of dangling bonds at Si and SiC under SiO₂, HSE06 was 0.58 eV off on average (28% of the gap). That failed our check, as it did no better between like cases than predicting no change. On Si its +1/0 levels were on average 0.31 eV too low (28%), and its 0/−1 levels 0.13 eV too high (12%). On SiC those of a C adatom over a second-layer C, which may not be the measured centre, were 2.01 eV too high (62%). Against 46 measured levels of main-group defects in bulk crystals, placed in the middle of such stacks' channels, HSE06 gave a value for 43, and was 0.13 eV off on average (7% of the gap). That missed our marks, but beat predicting no change between like cases. Against 24 measured levels of transition metals placed likewise, HSE06 was 0.18 eV off on average (13% of the gap). That passed our check. Against 9 measured levels in insulators, which are less surely assigned, HSE06 gave a value for 7, and was 0.54 eV off on average (8% of the insulator's calculated gap), mostly too low. That missed our marks, but beat predicting no change between like cases. Against 36 measured valence offsets at insulators, HSE06 was 0.73 eV off on average (36% of their size), mostly too low. That missed our marks, but beat predicting no change between like cases. HSE06's isotropic hyperfine couplings were a median of 22% from 9 measured ones. That missed our marks, but beat predicting no change between like cases. For HfO₂ on Si(001), the HSE06 barrier for holes from Si into amorphous HfO₂, as a mean over its interfaces, is 0.20 eV (8%) under the median of 6 laboratories' measurements, which span 0.6 eV. For HfO₂ on Si(001), the HSE06 barrier for electrons from the valence edge of Si into amorphous HfO₂, as a mean over its interfaces, is 0.07 eV (2%) under one laboratory's measurement. "], "members": [{"member": "at a depth of 0.4 Å (Si98, which was bonded to two O and two Si)", "note": "In HSE06 these two charges are never the lowest together. In HSE06's charge +2, +1, −1 and −2 the passivant isn't bonded to P238, as it is in the rest. A level between the two sorts moves the passivant, which may have a barrier. Bare: In HSE06 these atoms have left their sites in the clean stack, by up to 2.2 Å: in charge +1, O105 and O114; in charge −2 and −3, O109. The energies and levels of such a charge include that rearrangement. Bare: In HSE06's charge −2 and −3 the stack has rebonded well beyond the defect, and an atom over 5 Å away has moved by over 1 Å. Its energy and levels include that rearrangement. With the passivant: In HSE06 these atoms have left their sites in the clean stack, by up to 2.2 Å: in charge +2 and +1, O105 and O114; in charge −1, P238; in charge −2, O109. The energies and levels of such a charge include that rearrangement. With the passivant: In charge +2, +1 and −1 the atoms ended in different forms in HSE06 and r²SCAN, so part of their difference is one of structure. With the passivant: In HSE06's charge −2 the stack has rebonded well beyond the defect, and an atom over 5 Å away has moved by over 1 Å. Its energy and levels include that rearrangement. With the passivant: In HSE06's charge +1 the unpaired carrier is diffuse, with 46% of its spin near the defect and at most 14% on any atom, and the level +2/+1 lies near or past a band edge. So that may be a shallow state which this small cell confines, and whose depth it can't give.", "HSE06": 1.17, "HISS": 1.48, "TASK": 1.05}, {"member": "at a depth of 3.1 Å (Si85, which was bonded to four Si)", "note": "In HSE06 these two charges are never the lowest together. Bare: In HSE06's charge 0 the unpaired carrier is diffuse, with 42% of its spin near the defect and at most 6% on any atom, and the level +1/0 lies near or past a band edge. So that may be a shallow state which this small cell confines, and whose depth it can't give."}, {"member": "at a depth of 8.5 Å (Si52, which was bonded to four Si)", "note": "In HSE06 these two charges are never the lowest together. In HSE06's charge +2 and 0 the passivant isn't bonded to P238, as it is in the rest. A level between the two sorts moves the passivant, which may have a barrier.", "TASK": 0.08, "r²SCAN": 0.06}]}, {"quantity": "the level +2/0 with the passivant, in eV over the valence edge of Si", "methods_and_checks": ["Plane-wave PAW DFT, with waves that fade out about a cutoff of 510 eV and end at 561, the one k-point (¼, ¼, ¼) and 0.01 eV of Gaussian smearing. The meta-GGA r²SCAN and the screened hybrid HSE06 each relaxed all the atoms, at a fixed lattice. The learned potential PET-MAD proposed the forms. Each defect is in its lowest held charge, and a group such as OH is whole unless a note says otherwise. A layer's band edges are calculated apart, in the same functional on a k-mesh, and lined up by the potential at its inner atoms. They are the bulk material's, and lack a thin layer's confinement, though a monolayer's are those of the lone sheet. A crystal's have r²SCAN's shift from spin–orbit coupling, which nothing else has, and a glass's lie in the tails of its bands. Against 10 measured activation energies of H₂'s reaction with dangling bonds and of the H's loss, with zero-point terms, HSE06 was 0.35 eV off on average (16% of their size). That missed our marks, but beat predicting no change between like cases. The others' mean misses were: HISS 0.36 eV (17%), r²SCAN 0.39 eV (18%). At the Si and Ge of a channel, its barriers counted from H₂ in the gas were on average 0.33 eV too low (21%), and its energies to free an H atom 0.48 eV too high (18%). Some of the measured barriers count from H₂ dissolved in the oxide, which could move that first error by 0.1 eV (6%) either way. Those are all in Si, SiGe, SiC or SiO₂, and no other material's, passivant's or step's energy was checked. r²SCAN's anharmonic X–H stretches were on average 2.6% from 12 measured ones, some of them on free surfaces. That failed our check, as it did no better between like cases than predicting no change. Against 10 measured levels of dangling bonds at Si and SiC under SiO₂, HSE06 was 0.58 eV off on average (28% of the gap). That failed our check, as it did no better between like cases than predicting no change. On Si its +1/0 levels were on average 0.31 eV too low (28%), and its 0/−1 levels 0.13 eV too high (12%). On SiC those of a C adatom over a second-layer C, which may not be the measured centre, were 2.01 eV too high (62%). Against 46 measured levels of main-group defects in bulk crystals, placed in the middle of such stacks' channels, HSE06 gave a value for 43, and was 0.13 eV off on average (7% of the gap). That missed our marks, but beat predicting no change between like cases. Against 24 measured levels of transition metals placed likewise, HSE06 was 0.18 eV off on average (13% of the gap). That passed our check. Against 9 measured levels in insulators, which are less surely assigned, HSE06 gave a value for 7, and was 0.54 eV off on average (8% of the insulator's calculated gap), mostly too low. That missed our marks, but beat predicting no change between like cases. Against 36 measured valence offsets at insulators, HSE06 was 0.73 eV off on average (36% of their size), mostly too low. That missed our marks, but beat predicting no change between like cases. HSE06's isotropic hyperfine couplings were a median of 22% from 9 measured ones. That missed our marks, but beat predicting no change between like cases. For HfO₂ on Si(001), the HSE06 barrier for holes from Si into amorphous HfO₂, as a mean over its interfaces, is 0.20 eV (8%) under the median of 6 laboratories' measurements, which span 0.6 eV. For HfO₂ on Si(001), the HSE06 barrier for electrons from the valence edge of Si into amorphous HfO₂, as a mean over its interfaces, is 0.07 eV (2%) under one laboratory's measurement. "], "members": [{"member": "at a depth of 0.4 Å (Si98, which was bonded to two O and two Si)", "note": "In HSE06's charge +2, +1, −1 and −2 the passivant isn't bonded to P238, as it is in the rest. A level between the two sorts moves the passivant, which may have a barrier. Bare: In HSE06 these atoms have left their sites in the clean stack, by up to 2.2 Å: in charge +1, O105 and O114; in charge −2 and −3, O109. The energies and levels of such a charge include that rearrangement. Bare: In HSE06's charge −2 and −3 the stack has rebonded well beyond the defect, and an atom over 5 Å away has moved by over 1 Å. Its energy and levels include that rearrangement. With the passivant: In HSE06 these atoms have left their sites in the clean stack, by up to 2.2 Å: in charge +2 and +1, O105 and O114; in charge −1, P238; in charge −2, O109. The energies and levels of such a charge include that rearrangement. With the passivant: In charge +2, +1 and −1 the atoms ended in different forms in HSE06 and r²SCAN, so part of their difference is one of structure. With the passivant: In HSE06's charge −2 the stack has rebonded well beyond the defect, and an atom over 5 Å away has moved by over 1 Å. Its energy and levels include that rearrangement. With the passivant: In HSE06's charge +1 the unpaired carrier is diffuse, with 46% of its spin near the defect and at most 14% on any atom, and the level +2/+1 lies near or past a band edge. So that may be a shallow state which this small cell confines, and whose depth it can't give.", "HSE06": 0.39, "HISS": 0.61, "TASK": -0.17, "r²SCAN": 0.02}, {"member": "at a depth of 3.1 Å (Si85, which was bonded to four Si)", "note": "Bare: In HSE06's charge 0 the unpaired carrier is diffuse, with 42% of its spin near the defect and at most 6% on any atom, and the level +1/0 lies near or past a band edge. So that may be a shallow state which this small cell confines, and whose depth it can't give.", "HSE06": 1.21, "HISS": 1.45, "TASK": 1.14, "r²SCAN": 0.95}, {"member": "at a depth of 8.5 Å (Si52, which was bonded to four Si)", "note": "In HSE06's charge +2 and 0 the passivant isn't bonded to P238, as it is in the rest. A level between the two sorts moves the passivant, which may have a barrier.", "HSE06": 0.26, "HISS": 0.5, "TASK": 0.02, "r²SCAN": 0.04}], "agreement": {"margin": 0.05, "HISS against HSE06": {"on_each_member's_sign": {"agree": 3, "disagree": 0}, "on_each_pair's_order": {"agree": 3, "disagree": 0}, "mean_difference": 0.233, "mean_absolute_difference_as_percent_of_the_mean_size": 37.6, "mean_absolute_difference_in_changes_between_members_as_percent_of_their_mean_size": 2.1}, "TASK against HSE06": {"on_each_member's_sign": {"agree": 1, "disagree": 1, "too_close_to_tell": 1}, "on_each_pair's_order": {"agree": 2, "disagree": 1}, "mean_difference": -0.29, "mean_absolute_difference_as_percent_of_the_mean_size": 46.8, "mean_absolute_difference_in_changes_between_members_as_percent_of_their_mean_size": 51.6}, "r²SCAN against HSE06": {"on_each_member's_sign": {"agree": 1, "disagree": 0, "too_close_to_tell": 2}, "on_each_pair's_order": {"agree": 2, "disagree": 0, "too_close_to_tell": 1}, "mean_difference": -0.283, "mean_absolute_difference_as_percent_of_the_mean_size": 45.7, "mean_absolute_difference_in_changes_between_members_as_percent_of_their_mean_size": 15.8}}}, {"quantity": "the level +1/0 with the passivant, in eV over the valence edge of Si", "methods_and_checks": ["Plane-wave PAW DFT, with waves that fade out about a cutoff of 510 eV and end at 561, the one k-point (¼, ¼, ¼) and 0.01 eV of Gaussian smearing. The meta-GGA r²SCAN and the screened hybrid HSE06 each relaxed all the atoms, at a fixed lattice. The learned potential PET-MAD proposed the forms. Each defect is in its lowest held charge, and a group such as OH is whole unless a note says otherwise. A layer's band edges are calculated apart, in the same functional on a k-mesh, and lined up by the potential at its inner atoms. They are the bulk material's, and lack a thin layer's confinement, though a monolayer's are those of the lone sheet. A crystal's have r²SCAN's shift from spin–orbit coupling, which nothing else has, and a glass's lie in the tails of its bands. Against 10 measured activation energies of H₂'s reaction with dangling bonds and of the H's loss, with zero-point terms, HSE06 was 0.35 eV off on average (16% of their size). That missed our marks, but beat predicting no change between like cases. The others' mean misses were: HISS 0.36 eV (17%), r²SCAN 0.39 eV (18%). At the Si and Ge of a channel, its barriers counted from H₂ in the gas were on average 0.33 eV too low (21%), and its energies to free an H atom 0.48 eV too high (18%). Some of the measured barriers count from H₂ dissolved in the oxide, which could move that first error by 0.1 eV (6%) either way. Those are all in Si, SiGe, SiC or SiO₂, and no other material's, passivant's or step's energy was checked. r²SCAN's anharmonic X–H stretches were on average 2.6% from 12 measured ones, some of them on free surfaces. That failed our check, as it did no better between like cases than predicting no change. Against 10 measured levels of dangling bonds at Si and SiC under SiO₂, HSE06 was 0.58 eV off on average (28% of the gap). That failed our check, as it did no better between like cases than predicting no change. On Si its +1/0 levels were on average 0.31 eV too low (28%), and its 0/−1 levels 0.13 eV too high (12%). On SiC those of a C adatom over a second-layer C, which may not be the measured centre, were 2.01 eV too high (62%). Against 46 measured levels of main-group defects in bulk crystals, placed in the middle of such stacks' channels, HSE06 gave a value for 43, and was 0.13 eV off on average (7% of the gap). That missed our marks, but beat predicting no change between like cases. Against 24 measured levels of transition metals placed likewise, HSE06 was 0.18 eV off on average (13% of the gap). That passed our check. Against 9 measured levels in insulators, which are less surely assigned, HSE06 gave a value for 7, and was 0.54 eV off on average (8% of the insulator's calculated gap), mostly too low. That missed our marks, but beat predicting no change between like cases. Against 36 measured valence offsets at insulators, HSE06 was 0.73 eV off on average (36% of their size), mostly too low. That missed our marks, but beat predicting no change between like cases. HSE06's isotropic hyperfine couplings were a median of 22% from 9 measured ones. That missed our marks, but beat predicting no change between like cases. For HfO₂ on Si(001), the HSE06 barrier for holes from Si into amorphous HfO₂, as a mean over its interfaces, is 0.20 eV (8%) under the median of 6 laboratories' measurements, which span 0.6 eV. For HfO₂ on Si(001), the HSE06 barrier for electrons from the valence edge of Si into amorphous HfO₂, as a mean over its interfaces, is 0.07 eV (2%) under one laboratory's measurement. "], "members": [{"member": "at a depth of 0.4 Å (Si98, which was bonded to two O and two Si)", "note": "In HSE06 these two charges are never the lowest together. In HSE06's charge +2, +1, −1 and −2 the passivant isn't bonded to P238, as it is in the rest. A level between the two sorts moves the passivant, which may have a barrier. Bare: In HSE06 these atoms have left their sites in the clean stack, by up to 2.2 Å: in charge +1, O105 and O114; in charge −2 and −3, O109. The energies and levels of such a charge include that rearrangement. Bare: In HSE06's charge −2 and −3 the stack has rebonded well beyond the defect, and an atom over 5 Å away has moved by over 1 Å. Its energy and levels include that rearrangement. With the passivant: In HSE06 these atoms have left their sites in the clean stack, by up to 2.2 Å: in charge +2 and +1, O105 and O114; in charge −1, P238; in charge −2, O109. The energies and levels of such a charge include that rearrangement. With the passivant: In charge +2, +1 and −1 the atoms ended in different forms in HSE06 and r²SCAN, so part of their difference is one of structure. With the passivant: In HSE06's charge −2 the stack has rebonded well beyond the defect, and an atom over 5 Å away has moved by over 1 Å. Its energy and levels include that rearrangement. With the passivant: In HSE06's charge +1 the unpaired carrier is diffuse, with 46% of its spin near the defect and at most 14% on any atom, and the level +2/+1 lies near or past a band edge. So that may be a shallow state which this small cell confines, and whose depth it can't give.", "HSE06": -0.38, "HISS": -0.26, "TASK": -1.4}, {"member": "at a depth of 3.1 Å (Si85, which was bonded to four Si)", "note": "In HSE06 these two charges are never the lowest together. Bare: In HSE06's charge 0 the unpaired carrier is diffuse, with 42% of its spin near the defect and at most 6% on any atom, and the level +1/0 lies near or past a band edge. So that may be a shallow state which this small cell confines, and whose depth it can't give.", "HSE06": 0.08, "HISS": 0.33, "TASK": 0.14, "r²SCAN": -0.06}, {"member": "at a depth of 8.5 Å (Si52, which was bonded to four Si)", "note": "In HSE06 these two charges are never the lowest together. In HSE06's charge +2 and 0 the passivant isn't bonded to P238, as it is in the rest. A level between the two sorts moves the passivant, which may have a barrier.", "HSE06": 0.15, "HISS": 0.43, "TASK": -0.03, "r²SCAN": 0.02}]}, {"quantity": "the level 0/−2 with the passivant, in eV over the valence edge of Si", "methods_and_checks": ["Plane-wave PAW DFT, with waves that fade out about a cutoff of 510 eV and end at 561, the one k-point (¼, ¼, ¼) and 0.01 eV of Gaussian smearing. The meta-GGA r²SCAN and the screened hybrid HSE06 each relaxed all the atoms, at a fixed lattice. The learned potential PET-MAD proposed the forms. Each defect is in its lowest held charge, and a group such as OH is whole unless a note says otherwise. A layer's band edges are calculated apart, in the same functional on a k-mesh, and lined up by the potential at its inner atoms. They are the bulk material's, and lack a thin layer's confinement, though a monolayer's are those of the lone sheet. A crystal's have r²SCAN's shift from spin–orbit coupling, which nothing else has, and a glass's lie in the tails of its bands. Against 10 measured activation energies of H₂'s reaction with dangling bonds and of the H's loss, with zero-point terms, HSE06 was 0.35 eV off on average (16% of their size). That missed our marks, but beat predicting no change between like cases. The others' mean misses were: HISS 0.36 eV (17%), r²SCAN 0.39 eV (18%). At the Si and Ge of a channel, its barriers counted from H₂ in the gas were on average 0.33 eV too low (21%), and its energies to free an H atom 0.48 eV too high (18%). Some of the measured barriers count from H₂ dissolved in the oxide, which could move that first error by 0.1 eV (6%) either way. Those are all in Si, SiGe, SiC or SiO₂, and no other material's, passivant's or step's energy was checked. r²SCAN's anharmonic X–H stretches were on average 2.6% from 12 measured ones, some of them on free surfaces. That failed our check, as it did no better between like cases than predicting no change. Against 10 measured levels of dangling bonds at Si and SiC under SiO₂, HSE06 was 0.58 eV off on average (28% of the gap). That failed our check, as it did no better between like cases than predicting no change. On Si its +1/0 levels were on average 0.31 eV too low (28%), and its 0/−1 levels 0.13 eV too high (12%). On SiC those of a C adatom over a second-layer C, which may not be the measured centre, were 2.01 eV too high (62%). Against 46 measured levels of main-group defects in bulk crystals, placed in the middle of such stacks' channels, HSE06 gave a value for 43, and was 0.13 eV off on average (7% of the gap). That missed our marks, but beat predicting no change between like cases. Against 24 measured levels of transition metals placed likewise, HSE06 was 0.18 eV off on average (13% of the gap). That passed our check. Against 9 measured levels in insulators, which are less surely assigned, HSE06 gave a value for 7, and was 0.54 eV off on average (8% of the insulator's calculated gap), mostly too low. That missed our marks, but beat predicting no change between like cases. Against 36 measured valence offsets at insulators, HSE06 was 0.73 eV off on average (36% of their size), mostly too low. That missed our marks, but beat predicting no change between like cases. HSE06's isotropic hyperfine couplings were a median of 22% from 9 measured ones. That missed our marks, but beat predicting no change between like cases. For HfO₂ on Si(001), the HSE06 barrier for holes from Si into amorphous HfO₂, as a mean over its interfaces, is 0.20 eV (8%) under the median of 6 laboratories' measurements, which span 0.6 eV. For HfO₂ on Si(001), the HSE06 barrier for electrons from the valence edge of Si into amorphous HfO₂, as a mean over its interfaces, is 0.07 eV (2%) under one laboratory's measurement. "], "members": [{"member": "at a depth of 0.4 Å (Si98, which was bonded to two O and two Si)", "note": "In HSE06's charge +2, +1, −1 and −2 the passivant isn't bonded to P238, as it is in the rest. A level between the two sorts moves the passivant, which may have a barrier. Bare: In HSE06 these atoms have left their sites in the clean stack, by up to 2.2 Å: in charge +1, O105 and O114; in charge −2 and −3, O109. The energies and levels of such a charge include that rearrangement. Bare: In HSE06's charge −2 and −3 the stack has rebonded well beyond the defect, and an atom over 5 Å away has moved by over 1 Å. Its energy and levels include that rearrangement. With the passivant: In HSE06 these atoms have left their sites in the clean stack, by up to 2.2 Å: in charge +2 and +1, O105 and O114; in charge −1, P238; in charge −2, O109. The energies and levels of such a charge include that rearrangement. With the passivant: In charge +2, +1 and −1 the atoms ended in different forms in HSE06 and r²SCAN, so part of their difference is one of structure. With the passivant: In HSE06's charge −2 the stack has rebonded well beyond the defect, and an atom over 5 Å away has moved by over 1 Å. Its energy and levels include that rearrangement. With the passivant: In HSE06's charge +1 the unpaired carrier is diffuse, with 46% of its spin near the defect and at most 14% on any atom, and the level +2/+1 lies near or past a band edge. So that may be a shallow state which this small cell confines, and whose depth it can't give."}, {"member": "at a depth of 3.1 Å (Si85, which was bonded to four Si)", "note": "Bare: In HSE06's charge 0 the unpaired carrier is diffuse, with 42% of its spin near the defect and at most 6% on any atom, and the level +1/0 lies near or past a band edge. So that may be a shallow state which this small cell confines, and whose depth it can't give.", "HSE06": 1.74, "HISS": 2.07, "TASK": 1.58, "r²SCAN": 1.41}]}]}